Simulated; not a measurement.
{"formula": "Ba3NF3", "space_group": "P2_1/m", "property": "point defect", "of": {"defect": "S on F's site", "site": ["F", "2e", 0.6478, 0.25, 0.6053]}, "method": {"name": "HSE06 supercell at one k-point, with the atoms held where r²SCAN left them after a search in PBEsol, and corrected for its size", "program": "VASP 6.6.1, with our DFT code for the band gap and the permittivities, and pydefect 0.10.1 for the correction", "known_error": "Only two deep acceptors' levels were checked, which were 0.06 and 0.13 eV deeper than measured; it binds localised holes less deeply than our study in r²SCAN, by up to 2 eV in the widest gaps."}, "notes": ["Only the nearest neighbours are listed, so longer bonds may be left out.", "The remaining notes are on the crystal's structure and ground state.", "The gap in r²SCAN is typically 20 to 30% too narrow, by our tests."], "values": {"host_band_gap_eV": 2.27, "stable_charges": [0, -1], "further_charges_may_be_stable": true, "transition_levels": [{"charges": "0/-1", "above_valence_band_eV": 0.61, "below_conduction_band_eV": 1.66}]}, "structure": {"cell": {"a": 7.602, "b": 4.052, "c": 10.602, "beta": 102.14}, "sites": [["Ba", "2e", 0.0831, 0.25, 0.3677], ["Ba", "2e", 0.2247, 0.25, 0.9244], ["Ba", "2e", 0.5933, 0.25, 0.3453], ["N", "2e", 0.1675, 0.25, 0.657], ["F", "2e", 0.0103, 0.25, 0.108], ["F", "2e", 0.5544, 0.25, 0.0977], ["F", "2e", 0.6478, 0.25, 0.6053]], "relaxed_in": "r²SCAN", "starting_structure": "a calculated one from the Alexandria database"}, "ground_state": {"method": "r²SCAN", "program": "our DFT code", "energy_above_hull_meV_per_atom": 41, "magnetic_order": "none"}, "notes_on_the_results": {"notes": ["Charges from +1 to −1 were calculated, in a supercell of 56 atoms whose images lie 11.1 Å apart. There, at one mean-value k-point, away from Γ, VASP relaxed ten defect structures with PBEsol, and then, with r²SCAN, the best at each charge that the defect held. A relaxation stops, often at its first step in the second functional, once it is predicted to gain under 4 meV more in the first or 8 meV in the second, and that gain is counted. One that runs out of steps may have up to 50 meV left. The size correction (after Kumagai and Oba) uses a static permittivity of 14 to 37 by axis. Of three sites it is on the one that is lowest at a charge of −1, by 0.31 and 0.60 eV in PBEsol. Its other charges were started only there, and on another site its levels may differ.", "VASP then ran HSE06 on two of the defect's structures and on the perfect cell, with the atoms held. Those are the states that were stable in r²SCAN or might become so, and the hybrid hasn't tested any other charge. The valence-band top is the perfect cell's highest level, moved by r²SCAN's step from its k-point to the true top, and the gap of 2.3 eV is HSE06's by our DFT code.", "As the Fermi level rises through the gap, the defect's charge goes from 0 to −1. (0/−1) lies 0.61 eV above the valence-band top and 1.66 eV below the conduction-band bottom. No positive state was found to be stable in the gap (but no starting structure put a second hole into the first one's distortion).", "Counting from the valence-band top, the study from r²SCAN's energies, in the same gap, has (0/−1) at 0.73 eV. That study's energy at a charge of 0 isn't plain r²SCAN's, whose self-interaction tends to spread a carrier. The trapped hole's energy is taken from its orbital, as calculated in the same structure without that carrier.", "At a charge of −1, it has 7 Ba at 3.16 to 3.86 Å and 5 F at 3.25 to 3.81 Å, where F had 5 Ba at 2.70 to 2.85 Å (of which 1 Ba is now 4.41 Å away), and lies 1.7 Å off the site. At a charge of 0, with one unpaired electron and 77% of the atoms' spin on one N, it has 6 Ba at 3.11 to 3.47 Å and 4 F at 3.28 to 3.49 Å, where F had 5 Ba at 2.70 to 2.85 Å (of which 1 Ba is now 4.26 Å away), and lies 1.6 Å off the site.", "With self-interaction taken out, the study in r²SCAN traps a hole 0.73 eV from the valence-band top, at a charge of 0. Methods can differ by half an eV or more on such a carrier, even on one structure."]}, "run_times": {"this_property": ["Our DFT code, r²SCAN single point (14 atoms, 30 k-points): 10 s on 4 vCPUs (Intel Xeon).", "Our DFT code, HSE06 single point with band energies (14 atoms, 30 k-points, bands at 5 k-points): 84 s on 16 vCPUs (AMD EPYC).", "Our DFT code, r²SCAN single point with band energies (14 atoms, 70 k-points, bands at 4 k-points): 17 s on 4 vCPUs (Intel Xeon).", "Our DFT code, r²SCAN DFPT Γ-point phonons, permittivity and Born charges with their ground state (14 atoms, 48 k-points, further k-points of its own for the field's response): 52 s on 16 vCPUs (AMD EPYC).", "pydefect, finite-size charge corrections, 13 runs: 2 to 3 s each on 4 vCPUs (AMD EPYC), summing to 33 s.", "Its runs, timed or not, include those on the perfect crystal, and the semilocal search for the defect's structures."]}}